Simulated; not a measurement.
{"formula": "BaSc2(P2O7)2", "space_group": "P-1", "property": "band gap under pressure", "method": {"name": "r²SCAN, from cells of slightly less and more volume with the shape and atoms relaxed, at 0 K", "program": "dft", "known_error": "In our tests of r²SCAN on nine mostly stiff crystals without moments, the gap's dE/d ln V was on average 1.0 eV from the measured one and its dE/dP 7 meV per GPa, though a soft crystal's error per GPa can be many times that."}, "notes": ["The remaining notes are on the crystal's structure and ground state.", "The gap in r²SCAN is typically 20 to 30% too narrow, by our tests."], "caution": "Some of these results are doubtful; see the notes after them.", "values": {"gap_slope_with_pressure_meV_per_GPa": null, "gap_slope_with_log_volume_eV": null, "least_direct_gap_slope_with_log_volume_eV": null, "hydrostatic_bulk_modulus_GPa": 45.0}, "structure": {"cell": {"a": 6.342, "b": 6.43, "c": 8.031, "alpha": 95.88, "beta": 100.57, "gamma": 107.18}, "sites": [["Ba", "1a", 0, 0, 0], ["Sc", "2i", 0.3784, 0.6961, 0.2279], ["P", "2i", 0.1865, 0.4703, 0.8099], ["P", "2i", 0.4734, 0.2476, 0.3324], ["O", "2i", 0.0573, 0.6689, 0.2638], ["O", "2i", 0.2161, 0.6459, 0.9625], ["O", "2i", 0.2732, 0.5992, 0.6623], ["O", "2i", 0.3094, 0.3569, 0.244], ["O", "2i", 0.326, 0.3168, 0.851], ["O", "2i", 0.4287, 0.0276, 0.2184], ["O", "2i", 0.4661, 0.2311, 0.5163]], "relaxed_in": "r²SCAN", "starting_structure": "a guess, made by putting other elements into another crystal's structure, and relaxing or resizing it with learned potentials"}, "ground_state": {"method": "r²SCAN", "program": "dft", "energy_above_hull_meV_per_atom": 0, "band_gap_eV": 5.67, "magnetic_order": "none"}, "notes_on_the_results": {"notes": ["With 2% less and more volume (steps of 0.02 in ln V), and the shape and atoms relaxed, the pressure changes by +0.92 and −0.88 GPa, which is a bulk modulus of 45.0 GPa. Each 1% of volume changes a by 0.24%, b by 0.25% and c by 0.51%, and the angles too.", "The r²SCAN gap changes by +47 meV when squeezed and by −56 meV when stretched. Those make no single slope. The squeezed side alone gives a dE/d ln V of −2.37 eV and the stretched side −2.78, and neither counts as a result.", "The least direct gap changes by +58 meV when squeezed and by −68 meV when stretched. Those make no single slope. The squeezed side alone gives a dE/d ln V of −2.91 eV and the stretched side −3.42, and neither counts as a result."]}, "run_times": {"this_property": ["r²SCAN relaxation in a fixed cell, 9 runs (21 atoms, 120 k-points): from 24 s (4 steps) to 47 s (6 steps) on 16 vCPUs (AMD EPYC), summing to 5.2 min.", "r²SCAN single point with band energies, 3 runs (21 atoms, 36 k-points): from 13 s to 14 s (both of those: bands at 98 k-points) on 16 vCPUs (AMD EPYC), summing to 40 s.", "Together these used 94 vCPU-minutes."]}}